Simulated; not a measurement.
{"formula": "SbH2Cl6", "space_group": "C2/c", "property": "electric field gradients and quadrupole couplings", "method": {"name": "r²SCAN+rVV10", "program": "dft", "known_error": "In our tests on 74 crystals, none a known magnet or with a U, 83 quadrupole couplings lay typically 10% from the measured ones, but small ones can be far off, and in four salts with nearly degenerate d orbitals Fe's Mössbauer splittings were mostly 1.6 to 3 times too large."}, "notes": ["The gradients are for atoms at rest. Vzz is the tensor's principal value of largest size. A coupling is the size of eQVzz/h, for the isotope's tabulated quadrupole moment Q (Stone, IAEA, INDC(NDS)-0833, 2021). A site's number counts its element's sites in the structure's order.", "Spin–orbit coupling is left out, which can move the gradients at and beside Sb. In our tests it moved some heavy elements' by next to nothing, and Bi's in Bi₂Se₃ by over half.", "The gradients are those of the magnetic state, whose order, uneven filling of the orbitals or slight distortion can give a site a gradient or an asymmetry that the structure's symmetry forbids. Where it makes a site's atoms differ, the largest is given. An NQR line leaves out the hyperfine field of that order, which would split it.", "Our tests had no ²H.", "The remaining notes are on the crystal's structure and ground state.", "r²SCAN+rVV10 can choose the wrong magnetic order, or give one to a crystal that really has none."], "caution": "Some of these results are doubtful; see the notes after them.", "structure": {"cell": {"a": 12.44, "b": 11.225, "c": 6.206, "beta": 100.53}, "sites": [["Sb", "4e", 0, 0.1128, 0.25], ["H", "8f", 0.1222, 0.4763, 0.7993], ["Cl", "8f", 0.1201, 0.0799, 0.6211], ["Cl", "8f", 0.1212, 0.2499, 0.1368], ["Cl", "8f", 0.1296, 0.4139, 0.6267]], "relaxed_in": "r²SCAN+rVV10", "starting_structure": "a calculated one from the Alexandria database"}, "values": {"sites": {"Sb": {"Vzz_1e21_V_per_m2": 7.18, "asymmetry": 0.44, "isotope": "121Sb", "quadrupole_coupling_size_MHz": 94.3, "highest_NQR_line_MHz": 27.3}, "H": {"Vzz_1e21_V_per_m2": 2.33, "asymmetry": 0.01, "isotope": "2H", "quadrupole_coupling_size_MHz": 0.161, "highest_NQR_line_MHz": 0.121}, "Cl1": {"Vzz_1e21_V_per_m2": -15.1, "asymmetry": 0.93, "Vzz_axis": "at 90° to its shortest bond (to Sb)", "isotope": "35Cl", "quadrupole_coupling_size_MHz": 29.8, "highest_NQR_line_MHz": 16.9}, "Cl2": {"Vzz_1e21_V_per_m2": 24.9, "asymmetry": 0.06, "Vzz_axis": "towards a neighbouring Sb", "isotope": "35Cl", "quadrupole_coupling_size_MHz": 49.2, "highest_NQR_line_MHz": 24.6}, "Cl3": {"Vzz_1e21_V_per_m2": 29.9, "asymmetry": 0.1, "Vzz_axis": "towards a neighbouring H", "isotope": "35Cl", "quadrupole_coupling_size_MHz": 59.1, "highest_NQR_line_MHz": 29.6}}}, "ground_state": {"method": "r²SCAN+rVV10", "program": "dft", "energy_above_hull_meV_per_atom": 63, "magnetic_order": "antiferromagnetic"}, "notes_on_the_results": {"notes": ["By Löwdin's projections, Cl1's p orbital along the axis of Vzz holds 1.95 electrons, and the two across it 1.69 each on average; Cl2's p orbital along the axis of Vzz holds 1.49 electrons, and the two across it 1.93 each on average; Cl3's p orbital along the axis of Vzz holds 1.40 electrons, and the two across it 1.97 each on average. These counts move charge from anions to cations, so they compare only between sites with like neighbours, and to about 0.03 electron. In our tests such counts followed large changes of a gradient, but not always those of about 10%.", "Where the asymmetry is near 1, Vzz's sign and axis say little.", "The remaining notes are on the crystal's structure and ground state.", "In r²SCAN+rVV10, a gap as narrow as this crystal's is often half the real one, or less.", "By the formula's charges, its Sb has a partly filled s shell, so in the real crystal those ions may split into two valences, and have no moments. In our tests the lowest forms of BaBiO₃, SrBiO₃ and BiO₂ had two Bi sites and no moments."]}, "run_times": {"this_property": ["r²SCAN+rVV10 single point with electric field gradients (36 atoms, 48 k-points, spin-polarised): 41 s on 16 vCPUs (Intel Xeon).", "r²SCAN+rVV10 single point (36 atoms, 48 k-points, spin-polarised): 82 s on 16 vCPUs (Intel Xeon).", "Together these used 33 vCPU-minutes."]}}